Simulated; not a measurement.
{"formula": "V10Si6P", "space_group": "P-31m", "property": "relaxed structure and formation energy", "method": {"name": "r²SCAN", "program": "dft", "known_error": "On magnetic metals in our tests, it missed measured formation enthalpies by 0.08 eV per atom and volumes by 2% on average. Its competing phases and elements may have used any of our builds. Put on one zero, their energies agreed within 0.13 meV per atom in nine of ten, but about one magnetic run in fifty ended in another state."}, "notes": ["A learned potential took the relaxation's first steps, and DFT finished it. No distortion of lower symmetry was looked for, except any that an order of spins or orbitals brings, so the crystal may be unstable against one.", "The hull is built from a list of measured and predicted phases of these elements, in the same method. Most of those were relaxed by a learned potential and then loosely by DFT, which in a few left the potential's cell as it was.", "In our tests the cohesive energies of 22 transition metals missed by 0.4 eV per atom on average, and a compound carries its elements' errors in proportion.", "The states at the Fermi level are averaged over about 0.1 eV.", "A label such as V1 counts that element's sites, in the structure's order.", "The formation energy is relative to bcc V, diamond Si and black P (measured enthalpies usually start from red P or else from white P, which lies higher).", "Our list of phases has no other structure of this formula, so none was compared."], "caution": "Some of these results are doubtful; see the notes after them.", "values": {"formation_energy_eV_per_atom": -0.664, "energy_above_hull_meV_per_atom": 0, "cohesive_energy_eV_per_atom": 5.26, "band_gap_eV": 0.0, "states_at_fermi_level_per_eV_per_atom": 0.63, "unenhanced_sommerfeld_coefficient_mJ_per_K2_per_mol_of_atoms": 1.49, "density_g_per_cm3": 5.38, "volume_Å3_per_atom": 12.86, "magnetic_order": "ferromagnetic", "kind_of_order_is_decided_in_this_method": false, "net_moment_μB_per_formula_unit": 1.02, "dimensions_of_bonding": 3, "is_polar": false, "nearest_neighbours_Å": {"V–P": 2.26, "V–V": 2.43, "V–Si": 2.49}, "neighbours": {"V1": "8 V (2 at 2.43 and 6 at 3.00 Å) and 6 Si at 2.52 Å", "V2": "8 V (2 at 2.43 and 6 at 2.95 Å) and 6 Si at 2.52 Å", "V3": "1 P at 2.26 Å, 5 Si at 2.49 to 2.69 Å and 10 V at 2.95 to 3.22 Å", "Si": "9 V at 2.49 to 2.69 Å and 2 Si at 2.85 Å", "P": "6 V at 2.26 Å [PV₆ octahedron]"}, "lowest_mixture_of_other_formulas": [{"formula": "V5Si3", "space_group": "I4/mcm", "share_of_atoms": 0.762, "formation_energy_eV_per_atom": -0.622, "structure_is_from": "the Materials Project"}, {"formula": "V4P3", "space_group": "Cmcm", "share_of_atoms": 0.137, "formation_energy_eV_per_atom": -0.933, "structure_is_from": "the Materials Project"}, {"formula": "VSi2", "space_group": "P6_222", "share_of_atoms": 0.101, "formation_energy_eV_per_atom": -0.464, "structure_is_from": "the Materials Project"}], "energy_above_that_mixture_meV_per_atom": -15}, "structure": {"cell": {"a": 7.207, "c": 4.861}, "sites": [["V", "2c", "1/3", "2/3", 0], ["V", "2d", "1/3", "2/3", 0.5], ["V", "6k", 0.2578, 0, 0.2634], ["Si", "6k", 0.3972, 0, 0.7501], ["P", "1a", 0, 0, 0]], "relaxed_in": "r²SCAN", "before_relaxation": {"source": "a guess, made by putting other elements into another crystal's structure, and relaxing or resizing it with learned potentials", "space_group": "P-31m", "cell": {"a": 7.209, "c": 4.883}, "sites": [["V", "2c", "1/3", "2/3", 0], ["V", "2d", "1/3", "2/3", 0.5], ["V", "6k", 0.2572, 0, 0.2651], ["Si", "6k", 0.3982, 0, 0.7503], ["P", "1a", 0, 0, 0]]}}, "notes_on_the_results": {"notes": ["The relaxed crystal is itself among the listed phases, one built by analogy with a form of V₁₀Si₆B.", "The magnetic order is undecided, since the lowest states are too close to rank with confidence. DFT often gives a metal weak moments that the real one lacks, so this one's may not be real."]}, "run_times": {"relaxation_and_ground_state": ["The learned potential PET-OMat, first guess at the structure, which DFT may not use (17 atoms): 12 s on 4 vCPUs (AMD EPYC).", "r²SCAN single point, 2 runs (17 atoms): 10 s (175 k-points, light settings) and 21 s (80 k-points, spin-polarised) on 4 vCPUs (AMD EPYC).", "r²SCAN single point, 12 runs: from 9 s (17 atoms, 175 k-points, spin-polarised, light settings) to 44 s (34 atoms, 100 k-points, spin-polarised, light settings) on 16 vCPUs (AMD EPYC), summing to 4.1 min.", "r²SCAN relaxation (17 atoms, 162 k-points, spin-polarised, 5 steps): 38 s on 16 vCPUs (Intel Xeon).", "r²SCAN single point with band energies (17 atoms, 490 k-points, bands at 152 k-points, spin-polarised): 44 s on 16 vCPUs (AMD EPYC).", "Together these used 91 vCPU-minutes."]}}